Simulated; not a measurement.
{"formula": "CaSi2O5", "space_group": "P-1", "property": "surface energy and band edges", "of": {"face": "(0 1 1)", "termination": "O (out of Ca2O2), with Si at 1.53 Å, O at 1.90 Å, 2 O at 2.00 Å, O at 2.18 Å, Ca2O (out of Ca2O2) at 2.79 Å and 2 Si at 2.98 Å beneath it as cut"}, "method": {"name": "r²SCAN on a slab", "program": "dft"}, "notes": ["The cut isn't flat, but goes round some atoms.", "The slab is bare and stoichiometric. A learned potential (PET-OMat) chose its cut and starting positions, from which r²SCAN relaxed it, with its middle held.", "The remaining notes are on the crystal's structure and ground state.", "The measured crystal that matches it was made under high pressure, and may be only metastable at normal pressure.", "The gap in r²SCAN is typically 20 to 30% too narrow, by our tests."], "caution": "Some of these results are doubtful; see the notes after them.", "structure": {"cell": {"a": 6.52, "b": 7.243, "c": 7.55, "alpha": 69.52, "beta": 81.62, "gamma": 84.79}, "sites": [["Ca", "2i", 0.113, 0.5291, 0.2134], ["Ca", "2i", 0.318, 0.9587, 0.3202], ["Si", "1a", 0, 0, 0], ["Si", "1h", 0.5, 0.5, 0.5], ["Si", "2i", 0.1581, 0.1841, 0.5785], ["Si", "2i", 0.3, 0.7468, 0.778], ["Si", "2i", 0.3739, 0.3015, 0.93], ["O", "2i", 0.025, 0.8477, 0.2417], ["O", "2i", 0.0696, 0.199, 0.387], ["O", "2i", 0.1204, 0.8054, 0.9339], ["O", "2i", 0.2167, 0.496, 0.9002], ["O", "2i", 0.2496, 0.3998, 0.5386], ["O", "2i", 0.2537, 0.1002, 0.9853], ["O", "2i", 0.3263, 0.9985, 0.6338], ["O", "2i", 0.3846, 0.6893, 0.5809], ["O", "2i", 0.4499, 0.6573, 0.2554], ["O", "2i", 0.4779, 0.2761, 0.1231]], "relaxed_in": "r²SCAN", "starting_structure": "a measured one from the Crystallography Open Database", "slab": {"atoms": 64, "thickness_A": 12.0, "surface_cell": {"a": 6.52, "b": 8.44, "gamma": 93.0}}}, "values": {"surface_energy_J_per_m2": null, "ionisation_energy_eV": null, "electron_affinity_eV": null}, "ground_state": {"method": "r²SCAN", "program": "dft", "energy_above_hull_meV_per_atom": 62, "magnetic_order": "none"}, "notes_on_the_results": {"notes": ["More than 3.5 Å below the face, neighbouring atoms move 0.9 Å against each other as the slab relaxes, so it may no longer be a piece of this crystal. So its figures are unreliable, and none is given as a value.", "The cut breaks 14.6 Ca–O (2.30 to 2.49 Å) and 7.3 Si–O (1.76 to 1.82 Å) bonds per nm², besides 3.6 Ca–O (3.02 Å) contacts, for the two new faces together."], "on_the_method": {"known_error": "None applies, since it gives no value."}}, "run_times": {"this_property": ["The learned potential PET-OMat, first guess at the structure, which DFT may not use (32 atoms): 10 s on 4 vCPUs (Intel Xeon).", "The learned potential PET-OMat, screening and relaxations of candidate slabs, 6 runs: from 6.1 min (at most 128 atoms, 1 face) to 16 min (at most 128 atoms, 16 faces) on 16 vCPUs, summing to 54 min.", "r²SCAN relaxation in a fixed cell, 7 runs (cell with vacuum): from 25 s (64 atoms, 6 k-points, 6 steps) to 3.2 min (128 atoms, 4 k-points, 6 steps) on 16 vCPUs, summing to 9.2 min.", "r²SCAN single point, 2 runs: 15 s (32 atoms, 48 k-points) and 2.2 min (128 atoms, 6 k-points, cell with vacuum) on 4 vCPUs.", "r²SCAN single point, 19 runs: from 7 s (32 atoms, 36 k-points) to 5.7 min (96 atoms, 72 k-points, cell with vacuum) on 16 vCPUs (AMD EPYC), summing to 21 min.", "r²SCAN single point with band energies, 3 runs (cell with vacuum): from 61 s (96 atoms, 12 k-points, bands at 20 k-points) to 3.8 min (192 atoms, 6 k-points, bands at 17 k-points) on 16 vCPUs (AMD EPYC), summing to 6.5 min.", "r²SCAN single point with band energies, 2 runs (32 atoms, bands at 1 k-point): 13 s (18 k-points) and 14 s (24 k-points) on 4 vCPUs.", "HSE06 single point with band energies (32 atoms, 18 k-points, bands at 2 k-points): 30 s on 16 vCPUs (Intel Xeon).", "HSE06 single point, 2 runs (64 atoms, 4 k-points, cell with vacuum): 9.9 to 11 min each on 16 vCPUs (AMD EPYC).", "Together these used 30 vCPU-hours.", "These runs were for 6 cuts of its faces together."]}}